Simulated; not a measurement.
{"property": "formation energy and charge levels of a defect in a 2D semiconductor or insulator", "host": "monolayer SnS₂ (1T)", "formula": "SnS2", "defect": "Ge on a site of S", "symbol": "Ge_S", "series": ["Atoms on a site of S, in monolayer SnS₂, with what is put in changing", "Monolayers with Ge on the site of an anion, with the host changing"], "method": "Plane-wave PAW DFT in our DFT code, on a free-standing monolayer that repeats only in its plane, with no symmetry and no vibrations. r²SCAN+rVV10 made 97 rough relaxations in a cell of 36 sites at one k-point, from different sites, remade bonds, random moves and net spins, and from the lowest neutral shapes among 120 relaxations in the learned potential PET-MAD and in another. r²SCAN+rVV10 relaxed the lowest few at each charge in the main cell of 108 sites at Γ, and HSE06, which has no dispersion here, relaxed the lowest few of those, and each charge's shape at the next. r²SCAN+rVV10 also tried HSE06's lowest. rev-vdW-DF2 relaxed only r²SCAN+rVV10's lowest, or failing that HSE06's. Each of these three functionals has its own lattice, which is held. Forces were brought under 0.025 eV/Å. The charges from −2 to +2 were tried. The screened hybrid is a single point on HSE06's structure. It is r²SCAN with a share of exact exchange that follows the sheet's calculated screening, from 13% at short range to 100% at long range. Spin–orbit coupling is only in the values that name it, which are single points with any moment along the normal. Each listed charge's lowest state in the main cell was tested by our DFT code's search for lower electronic states. A charged cell is corrected to a lone defect by our own form of the dielectric-slab correction (after Komsa and others, Phys. Rev. X 4, 031044), with r²SCAN+rVV10's static polarisabilities and the far atoms' potentials.", "lab_check_and_known_error": "This kind missed its lab check for levels, sites and ionisation energies, and passed it for the type of doping. The levels were measured by tunnelling in Mo and W dichalcogenides on substrates, while these sheets are free, and are themselves uncertain by 0.1 to 0.35 eV. With spin–orbit shifts added, HSE06's one-electron levels missed 21 measured depths by 0.30 eV on average (14% of the gap, against a mark of 10%), mostly by being shallower, and ordered 87% of clearly different pairs rightly. Its charge transition levels missed 12 by 0.29 eV (15%), the screened hybrid's by 0.27 (14%), and both ordered only 55% rightly. HSE06 had the measured type of doping in 24 of 26 cases, and the site, shape or spin in 10 of 14, some of them measured on thicker crystals, and two hosts' ionisation energies missed by 3% on average. Before doubtful measurements were set aside those were 25 of 29, 10 of 15 and, for three hosts, 6%. No formation energy was checked against a measurement. In r²SCAN+rVV10, and mostly in Mo and W dichalcogenides, a cell about twice as large moved formation energies and levels by 0.02 eV on average (under 1% of the mean energy or gap), though a shallow carrier's can move by 0.2. In that functional VASP repeated 49 formation energies to 0.02 eV on average (0.7% of their mean size), and 99 levels to under 0.01 eV (0.3% of the gap). In 59 cases from across this kind, a search with three times the starts found an HSE06 state that was over 0.1 eV lower (4% of a typical gap) at 10 of 195 charges, by up to 0.85 eV, though at none in a Mo or W dichalcogenide.", "definitions": "A defect counts as named while its guests stay near their sites and no other atom leaves its own by most of a bond. Other defects of the same atoms, such as swaps, weren't searched in full. Charge transition levels are thermodynamic, between the lowest shapes and spins found at each charge, and include the weakly screened energy of charging a sheet in vacuum. Of the band gaps, only the screened hybrid's and G₀W₀'s have that energy too, so a level just beyond another method's edge (a negative depth) can be inside a free sheet's gap. The screened hybrid's depths can be a few tenths of an eV too large, as its gap is mostly wider than G₀W₀'s and lacks spin–orbit coupling. A substrate or a dielectric would narrow the gap, and make donors and acceptors shallower. A carrier spreads over the cell if its mean weight on the outer half of the atoms is over 60% of that on all. A charge that is only such a carrier isn't counted, and a method that doesn't hold a charge has no value for its levels. A defect that is positive at mid-gap acts as a donor, and one that is negative as an acceptor, while a neutral one may still be a deep trap. There two charges are given where a level lies within 0.1 eV, and a neutral defect's spread carrier counts as given up. The screening length is 2π times the in-plane polarisability. One-electron levels are Kohn–Sham eigenvalues above that method's valence band, aligned by the far atoms with no charge correction. They're among the ten bands on either side of the last filled one, less those that spread over the cell. Without spin or spin–orbit coupling each holds two electrons. HSE06's solid reservoirs have r²SCAN+rVV10's cells, which are scaled to its own minimum unless they hold layers, chains or molecules. In a limit that is rich in one of the host's elements, the monolayer sets the other's, and no further compound is considered. A method in which the monolayer is unstable against its elements has no such limits. Heights count from the bent sheet, and nearest atoms are in Å from the defect's middle, with z along the normal. Moments are Hirshfeld's. A small v is a vacancy.", "notes": ["In HSE06 neutral Ge_S is metastable, since the same atoms are lower as another defect, which is described at the end. No barrier between them was calculated, and no other neutral value is of that form.", "Ge_S(+2) bends or strains the whole cell, so its energy depends on the cell's size.", "Ge_S(+1) is counted, in r²SCAN+rVV10 and the runs that start from it, with another shape. There: One Sn lies 1.34 Å along the normal and 0.60 Å sideways from a site of Sn, with 4 S at 2.38 (×2), 2.39 and 2.51 Å. From it, that site's other neighbours are 1 S at 3.85 Å. One Ge lies 0.51 Å inwards and 0.75 Å sideways from a site of S, with 1 S at 2.41 Å and 2 Sn at 2.65 and 2.92 Å. Those two sites are 2.57 Å apart. Of the host's atoms, these have drawn apart: S–Sn from 2.57 to 3.05 Å. The sheet bends by 0.6 Å across the cell.", "Ge_S(+1) bends or strains the whole cell, so its energy depends on the cell's size.", "Ge_S(+1) ended with another shape in rev-vdW-DF2 than it started with.", "At the charge +2 the atoms ended as another defect than HSE06's, or didn't settle, in rev-vdW-DF2, so those values are left out.", "At the charge 0 the atoms ended as another defect than HSE06's, or didn't settle, in r²SCAN+rVV10, rev-vdW-DF2 and r²SCAN+rVV10 with spin–orbit coupling, so those values are left out.", "The charge +3 wasn't tried, and may be stable too."], "host_values": {"lattice_constants_Å": {"HSE06": [3.66], "r²SCAN+rVV10": [3.655], "rev-vdW-DF2": [3.683]}, "bonds_in_HSE06_Å": {"Sn–S": [2.56]}, "band_gap_eV": {"HSE06": 2.52, "screened hybrid": 3.58, "r²SCAN+rVV10": 1.95, "rev-vdW-DF2": 1.48, "r²SCAN+rVV10 with spin–orbit coupling": 1.96, "G₀W₀ from r²SCAN, on HSE06's structure": 3.38}, "valence_band_from_the_vacuum_eV": {"HSE06": -7.44, "screened hybrid": -8.03, "r²SCAN+rVV10": -7.11, "rev-vdW-DF2": -6.95, "r²SCAN+rVV10 with spin–orbit coupling": -7.11}, "static_screening_length_in_r²SCAN+rVV10_Å": 46.2, "carriers_trapped_by_the_perfect_sheet": {"about": "In the same cells and methods, the sheet with no defect was searched for a pair of holes or of electrons that traps itself, from joined atoms and broken bonds, and in HSE06 for a single carrier, from a few distortions. A positive depth means that they are lower trapped than in the band, and a negative one that the state is metastable. No barrier to trapping was calculated, and none of this was checked against a measurement.", "states": [{"carriers": "two holes", "structure_in_HSE06": "Of the host's atoms, these have drawn together: S–S from 3.66 to 2.11 Å. Of the host's atoms, these have drawn apart: S–Sn from 2.56 to 3.73 Å and S–Sn from 2.56 to 3.74 Å. The sheet bends by 0.2 Å across the cell.", "transition": "(+2/0)", "above_the_valence_band_eV": {"HSE06": 0.08, "screened hybrid": 0.51, "r²SCAN+rVV10": -0.37}}]}, "formation_energy_eV_per_formula_unit": {"HSE06": -1.36, "r²SCAN+rVV10": -1.38, "rev-vdW-DF2": -1.11}}, "formation_energy_when_neutral_eV": {"caution": "Some of these results are doubtful; see the notes after them.", "from diamond-structure Ge and α-S": {"HSE06": 3.0}, "on the two limits": "They are lower bounds, since a guest's own compounds with the host's elements may form first, which can raise them by several eV.", "Sn-rich, with Ge from diamond-structure Ge": {"HSE06": 2.32}, "S-rich, with Ge from diamond-structure Ge": {"HSE06": 3.0}, "notes_on_the_results": {"caution": ["At the charge 0 the same atoms were 0.8 eV lower as another defect, in HSE06, which isn't counted."]}}, "agreement_of_the_methods": "HSE06 and screened hybrid agree on its charge at mid-gap. From the vacuum, the 3 functionals' (+2/+1) levels span 0.15 eV, or 6% of HSE06's gap. From the vacuum, the 2 functionals' (+1/0) levels span 0.07 eV, or 3% of HSE06's gap. From the vacuum, the 2 functionals' (0/-1) levels span 0.33 eV, or 13% of HSE06's gap. From the vacuum, the 4 functionals' (-1/-2) levels span 0.26 eV, or 10% of HSE06's gap. From the vacuum, the 2 functionals' (+2/0) levels span 0.08 eV, or 3% of HSE06's gap.", "states": [{"charge": 2, "method": "HSE06", "net_spin_μB": 0, "structure": "One Sn lies 1.32 Å along the normal and 0.49 Å sideways from a site of Sn, with 4 S at 2.35, 2.38, 2.40 and 2.50 Å and 1 Ge at 3.10 Å. From it, that site's other neighbours are 1 S at 3.99 Å. One Ge lies 0.59 Å inwards and 0.85 Å sideways from a site of S, with 2 S at 2.31 and 2.38 Å and 2 Sn at 2.62 and 3.10 Å. From it, that site's other neighbours are 1 Sn at 3.22 Å. Those two sites are 2.57 Å apart. Of the host's atoms, these have drawn apart: S–Sn from 2.56 to 3.03 Å, S–Sn from 2.56 to 3.28 Å, S–Sn from 2.56 to 3.29 Å and S–Sn from 2.56 to 3.77 Å. The sheet bends by 0.8 Å across the cell.", "Bader_charges_e": ["Sn +1.60", "Ge +0.60"], "charge_correction_eV": 2.47, "nearest_atoms": ["Sn 0.41 -0.66 -1.60", "Ge -0.43 1.02 0.87", "S 1.62 -1.33 0.49", "S -1.46 0.72 -1.25", "S -1.60 -0.71 1.85", "S -0.01 -2.90 -2.28", "S 2.16 0.84 -2.27", "Sn -2.11 3.04 0.98", "Sn 1.90 2.90 -0.33", "S -0.16 3.84 -1.20", "Sn 1.91 -3.63 -0.64", "Sn 3.77 -0.38 -0.63", "S 3.56 1.61 1.00", "Sn -3.77 -0.29 0.86", "S 1.92 4.80 1.42", "Sn -1.86 -3.76 -0.36", "S 3.79 -2.56 -1.99", "S -4.04 1.90 2.20"]}, {"charge": 1, "method": "HSE06", "net_spin_μB": 1, "structure": "One Sn lies 1.42 Å along the normal and 0.60 Å sideways from a site of Sn, with 4 S at 2.35, 2.37, 2.39 and 2.51 Å. From it, that site's other neighbours are 1 S at 4.09 Å. One Ge lies 0.55 Å inwards and 0.95 Å sideways from a site of S, with 2 S at 2.33 and 2.39 Å and 1 Sn at 2.67 Å. From it, that site's other neighbours are 1 Sn at 3.16 Å. Those two sites are 2.56 Å apart. Of the host's atoms, these have drawn apart: S–Sn from 2.56 to 3.17 Å (×2), S–Sn from 2.56 to 3.38 Å and S–Sn from 2.56 to 3.56 Å. The sheet bends by 0.8 Å across the cell.", "largest_moments_μB": ["Sn 0.22", "S 0.21", "S 0.14", "Ge 0.08", "S 0.05", "S 0.05"], "Bader_charges_e": ["Sn +1.60", "Ge +0.65"], "charge_correction_eV": 0.64, "nearest_atoms": ["Sn 0.47 -0.64 -1.73", "Ge -0.45 0.95 0.84", "S 1.59 -1.26 0.43", "S -1.39 0.73 -1.34", "S -1.71 -0.80 1.73", "S 2.27 0.68 -2.51", "S -0.05 -2.91 -2.29", "Sn -2.00 3.12 0.65", "Sn 1.77 2.90 -0.29", "Sn 1.89 -3.58 -0.62", "Sn 3.77 -0.32 -0.70", "S -0.33 4.06 -1.29", "Sn -3.84 -0.21 0.79", "S 1.85 4.89 1.41", "S 3.68 1.59 0.99", "S 3.79 -2.56 -1.99", "Sn -1.89 -3.66 -0.39", "S -4.00 1.95 2.06", "S -1.88 5.25 1.85"], "next_states_found": [{"higher_by_eV": {"HSE06": 0.01}, "net_spin_μB": 1, "structure": "One Sn lies 1.46 Å along the normal and 0.66 Å sideways from a site of Sn, with 4 S at 2.36 (×2), 2.38 and 2.52 Å. From it, that site's other neighbours are 1 S at 3.97 Å. One Ge lies 0.56 Å inwards and 1.00 Å sideways from a site of S, with 2 S at 2.38 and 2.53 Å and 1 Sn at 2.70 Å. From it, that site's other neighbours are 1 Sn at 3.14 Å. Those two sites are 2.56 Å apart. Of the host's atoms, these have drawn apart: S–Sn from 2.56 to 3.12 Å, S–Sn from 2.56 to 3.22 Å and S–Sn from 2.56 to 3.32 Å. The sheet bends by 0.7 Å across the cell."}]}, {"charge": 0, "method": "HSE06", "net_spin_μB": 0, "structure": "One Ge lies 0.89 Å beyond the sheet's outer plane of atoms, with 2 S at 2.37 and 2.43 Å and 1 Sn at 2.71 Å. A site of S is empty, and around it Sn–Sn is 3.75 (×2) and 4.14 Å, against 3.66 Å in the perfect sheet. Of the host's atoms, these have drawn apart: S–Sn from 2.56 to 3.01 Å, S–Sn from 2.56 to 3.19 Å and S–Sn from 2.56 to 3.20 Å. The sheet bends by 0.2 Å across the cell.", "Bader_charges_e": ["Ge +0.68"], "nearest_atoms": ["Ge -0.43 -0.73 2.26", "S -1.70 -2.63 1.67", "S -2.41 0.51 1.57", "Sn 0.46 -1.26 -0.24", "Sn -1.63 1.85 -0.42", "Sn 2.51 1.88 -0.40", "S 2.40 -2.48 1.43", "S -1.36 3.80 1.28", "S 4.00 0.77 1.29", "S 2.27 3.78 1.25", "S 0.45 2.71 -1.54", "Sn -3.27 -1.46 0.00", "S 2.33 -0.32 -1.61", "S -1.53 -0.36 -1.65"], "next_states_found": [{"higher_by_eV": {"HSE06": 0.02}, "net_spin_μB": 0, "structure": "One Ge lies 0.63 Å outwards and 0.49 Å sideways from a site of S, with 1 S at 2.47 Å and 2 Sn at 2.70 and 2.95 Å. From it, that site's other neighbours are 1 Sn at 3.47 Å. Of the host's atoms, these have drawn apart: S–Sn from 2.56 to 3.73 Å. The sheet bends by 0.3 Å across the cell."}, {"higher_by_eV": {"HSE06": 0.25}, "net_spin_μB": 0, "structure": "One Sn lies 1.19 Å along the normal and 0.59 Å sideways from a site of Sn, with 4 S at 2.37 (×3) and 2.48 Å. From it, that site's other neighbours are 1 S at 3.86 Å. One Ge lies 0.27 Å inwards and 0.63 Å sideways from a site of S, with 1 S at 2.47 Å and 2 Sn at 2.64 and 2.86 Å. Those two sites are 2.56 Å apart. Of the host's atoms, these have drawn apart: S–Sn from 2.56 to 3.11 Å. The sheet bends by 0.5 Å across the cell."}]}, {"charge": -1, "method": "HSE06", "net_spin_μB": 1, "structure": "One Ge lies 0.13 Å outwards from a site of S, with 3 Sn at 2.64 Å.", "largest_moments_μB": ["Ge 0.55", "S 0.10", "S 0.10", "S 0.10"], "Bader_charges_e": ["Ge -0.01"], "charge_correction_eV": 0.58, "nearest_atoms": ["Ge 0.00 0.00 1.68", "Sn 1.87 1.08 0.16", "Sn 0.00 -2.15 0.15", "Sn -1.86 1.08 0.15", "S 1.89 -1.08 -1.35", "S 0.01 2.18 -1.35", "S -1.89 -1.09 -1.36", "S -1.93 -3.27 1.57", "S -3.80 -0.04 1.57", "S -1.86 3.32 1.57", "S 3.81 -0.04 1.58", "S 1.94 -3.27 1.57", "S 1.87 3.32 1.58"], "next_states_found": [{"higher_by_eV": {"HSE06": 0.25}, "net_spin_μB": 1, "structure": "One Ge lies 0.69 Å beyond the sheet's outer plane of atoms, with 2 S at 2.37 and 2.47 Å and 1 Sn at 2.68 Å. A site of S is empty, and around it Sn–Sn is 3.57, 3.77 and 3.94 Å, against 3.66 Å in the perfect sheet. Of the host's atoms, these have drawn apart: S–Sn from 2.56 to 3.21 Å and S–Sn from 2.56 to 3.29 Å. The sheet bends by 0.2 Å across the cell."}]}, {"charge": -2, "method": "HSE06", "net_spin_μB": 0, "structure": "One Ge lies 0.36 Å outwards from a site of S, with 3 Sn at 2.70 Å.", "Bader_charges_e": ["Ge +0.07"], "charge_correction_eV": 2.4, "nearest_atoms": ["Ge 0.00 0.00 1.88", "Sn 0.00 -2.02 0.09", "Sn -1.75 1.01 0.09", "Sn 1.75 1.01 0.09", "S -1.93 -1.12 -1.47", "S 1.93 -1.12 -1.47", "S 0.00 2.23 -1.47", "S 3.80 -0.08 1.57", "S 1.83 3.33 1.57", "S -1.97 -3.25 1.58", "S -3.80 -0.08 1.58", "S -1.84 3.33 1.57", "S 1.97 -3.25 1.57"]}], "lowest_neutral_shapes_of_the_search": [{"method": "r²SCAN+rVV10, roughly, in the small cell", "above_the_lowest_eV": 0.0, "net_spin_μB": 0, "structure": "One Ge lies 0.68 Å beyond the sheet's outer plane of atoms, with 2 S at 2.39 and 2.54 Å and 1 Sn at 2.69 Å. A site of S is empty, and around it Sn–Sn is 3.48, 3.69 and 3.79 Å, against 3.66 Å in the perfect sheet. Of the host's atoms, these have drawn apart: S–Sn from 2.57 to 3.32 Å and S–Sn from 2.57 to 3.42 Å. The sheet bends by 0.2 Å across the cell."}, {"method": "r²SCAN+rVV10, roughly, in the small cell", "above_the_lowest_eV": 0.24, "net_spin_μB": 0, "structure": "One Ge lies 0.63 Å outwards and 0.51 Å sideways from a site of S, with 1 S at 2.49 Å and 2 Sn at 2.70 and 2.97 Å. From it, that site's other neighbours are 1 Sn at 3.42 Å. Of the host's atoms, these have drawn apart: S–Sn from 2.57 to 3.60 Å. The sheet bends by 0.2 Å across the cell."}, {"method": "r²SCAN+rVV10, roughly, in the small cell", "above_the_lowest_eV": 0.29, "net_spin_μB": 2, "structure": "One Ge lies 0.16 Å outwards from a site of S, with 3 Sn at 2.65, 2.74 and 2.84 Å."}, {"method": "r²SCAN+rVV10, roughly, in the small cell", "above_the_lowest_eV": 0.39, "net_spin_μB": 0, "structure": "One Ge lies 0.91 Å beyond the sheet's outer plane of atoms, with 2 S at 2.37 and 2.40 Å and 1 Sn at 2.69 Å. A site of S is empty, and around it Sn–Sn is 3.70, 3.78 and 4.06 Å, against 3.66 Å in the perfect sheet. Of the host's atoms, these have drawn apart: S–Sn from 2.57 to 3.10 Å and S–Sn from 2.57 to 3.14 Å. The sheet bends by 0.2 Å across the cell."}], "the_same_neutral_atoms_as_another_defect": {"lower_by_eV": {"HSE06": 0.78}, "method": "HSE06", "net_spin_μB": 0, "structure": "One Ge lies 0.56 Å beyond the sheet's outer plane of atoms, in line with a site of Sn along the normal, with 2 S at 2.42 and 2.44 Å and 1 Sn at 2.65 Å. A site of S is empty, and around it Sn–Sn is 3.55 and 3.87 (×2) Å, against 3.66 Å in the perfect sheet. Of the host's atoms, these have drawn apart: S–Sn from 2.56 to 3.02 Å, S–Sn from 2.56 to 3.27 Å and S–Sn from 2.56 to 3.36 Å. The sheet bends by 0.3 Å across the cell."}, "run_times": ["r²SCAN+rVV10 single point in our DFT code (36 atoms): 12 s on 4 vCPUs (AMD EPYC).", "r²SCAN+rVV10 rough relaxations of the search, up to eight in turn, in our DFT code, 18 runs (36 atoms): 33 to 1,187 s each on 4 vCPUs (AMD EPYC, Intel Xeon).", "relaxations with a learned potential, and not DFT (36 atoms): 12 s on one shared H100.", "relaxations with the learned potential PET-MAD, and not DFT (36 atoms): 77 s on 16 vCPUs (Intel Xeon).", "r²SCAN+rVV10 single point in our DFT code, 7 runs (108 atoms): 27 to 139 s each on 16 vCPUs (AMD EPYC, Intel Xeon).", "r²SCAN+rVV10 relaxation in our DFT code, 14 runs (108 atoms): 71 to 608 s each on 16 vCPUs (AMD EPYC, Intel Xeon).", "HSE06 single point in our DFT code (108 atoms): 14 s on one H100.", "HSE06 relaxation in our DFT code, 19 runs (108 atoms): 118 to 1,627 s each on 16 vCPUs (AMD EPYC, AMD EPYC 9755, AMD EPYC 9R45, Intel Xeon, Intel Xeon 6975P-C, Intel Xeon Platinum 8375C, Intel Xeon Platinum 8488C).", "r²SCAN+rVV10 search for a lower electronic state in our DFT code, 8 runs (108 atoms): 81 to 300 s each on 16 vCPUs (AMD EPYC, Intel Xeon).", "HSE06 search for a lower electronic state in our DFT code (108 atoms): 1,761 s on 16 vCPUs (Intel Xeon).", "HSE06 relaxation in our DFT code (108 atoms): 39 s on one H100.", "HSE06 search for a lower electronic state in our DFT code, 7 runs (108 atoms): 27 to 39 s each on one H100.", "screened hybrid single point in our DFT code (108 atoms): 26 s on one H200.", "screened hybrid single point with a search for a lower electronic state in our DFT code, 5 runs (108 atoms): 35 to 78 s each on one H100.", "rev-vdW-DF2 single point in our DFT code (108 atoms): 23 s on 16 vCPUs (AMD EPYC).", "rev-vdW-DF2 relaxation with a search for a lower electronic state in our DFT code, 5 runs (108 atoms): 150 to 458 s each on 16 vCPUs (AMD EPYC, Intel Xeon).", "r²SCAN+rVV10 spin–orbit single point in our DFT code (108 atoms): 13 s on one H200.", "r²SCAN+rVV10 spin–orbit single point with a search for a lower electronic state in our DFT code, 5 runs (108 atoms): 12 to 28 s each on one H100."]}